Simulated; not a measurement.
{"property": "core-level binding energies and their shifts (XPS)", "surface": "bare Cu(111)", "species": "BuSH (butanethiol), adsorbed whole. Its S is bonded to 1 Cu of the surface.", "structure_from": "r²SCAN+rVV10 in our DFT code relaxed it, after a search with a learned potential. It's the lowest structure found in which the adsorbate stays whole, and its reactions, which may lead lower, weren't searched for. In that functional it lies at -1.14 eV from the clean slab and the free adsorbate.", "series": ["Core levels after adsorption of H2S and the thiols, RSH, on bare Cu(111), changing the group R", "Core levels after adsorption of butyl compounds, BuX, on bare Cu(111), changing the head group X", "Core levels after adsorption of BuSH on the close-packed faces of bare metals, changing the metal", "Core levels after adsorption of BuSH on the metals, nitrides and oxides that meet in selective deposition, changing the surface"], "slab": "The slab was cut from the bulk crystal, with 4 atomic layers. The lowest 2 are held at the bulk's places. Here its cell has 64 Cu, 4 C, S and 10 H in all, on 0.88 nm², which makes 1.14 of the added species per nm².", "definition": "A binding energy is the energy that takes one electron out of that atom's core shell, with the other electrons relaxed and the nuclei held, as in the main line of an X-ray photoelectron spectrum (XPS). It counts from the Fermi level. For a shift from a gas, the clean face's work function is added. A shift is this line less the other, so that a positive one is a higher binding energy. Its initial-state part is the change in the depth of the shell's Kohn–Sham level without a hole, and its final-state part is the rest, which is negative where the hole is better screened. Satellites, multiplets and vibrations are left out.", "method": "Plane-wave PAW DFT in VASP 6.6.1, in r²SCAN, RPBE and PBEsol, all on that one structure, with a cutoff of 450 eV, real-space projectors, Gaussian smearing of 0.15 eV, a shifted 4×4 mesh, and the Coulomb kernel cut off across the vacuum. The PAW files are Cu, C, S_GW and H. Each energy is the difference of two self-consistent total energies, with and without the hole (ΔSCF). The hole is spherical and has no spin, and the rest of the core is frozen. The runs have no spin. The electron goes to the Fermi level. Our own classical correction, for a charge and its mirror image with the calculated dipole, takes out the repulsion of the hole's periodic images. Charges are Bader's, from critic2, and count the hole's own. They're only a rough guide to a shift, since a hole makes its atom's basin swell, and the border between two atoms of one element moves easily. So a species' gain of Bader electrons overstates what the hole draws from the slab, most of all where its atom is bonded to the surface. A bond here is a distance within about 0.4 Å of the sum of two covalent radii.", "scale": "The calculation gives only differences, so each functional is made to match one measured line of each element, which no shift depends on: S 2p3/2 at 170.2 eV in H2S gas (as given by Jolly, 1980); C 1s at 290.84 eV in CH4 gas (as given by Wang and Chong, 2025); Cu 2p3/2 at 932.7 eV from the Fermi level in copper (as given by the X-Ray Data Booklet).", "known_errors": "Our lab check was on faces of metals, clean and with atoms or small molecules. r²SCAN missed 19 measured shifts of the substrate's own top atoms by 0.07 eV on average, or 20% of their mean size (RPBE by 0.06 eV and PBEsol by 0.06 eV), and by 0.1 at most, and had the right sign in 15 of the 15 of 0.2 eV or more. It missed 34 binding energies by 0.20 eV on average, or 0.05% (RPBE by 0.26 eV and PBEsol by 0.27 eV), and by 0.7 at most. In a change of those from one species or surface to another it missed by 0.29 eV, or 23% of the changes' mean size. That met our own marks. It had no case like this one, with such a species on this sort of substrate, so these values' errors may be larger. On the molecules by which we chose the PAW files, r²SCAN's shifts differed on average from those of all-electron PySCF, whose whole core relaxes, by 0.29 eV for S (6%; 6 molecules; 0.05 eV in the final-state part alone), 0.05 eV for C (1%; 10 molecules; 0.03 eV in the final-state part alone) and 0.09 eV for Cu (16%; 3 molecules; 0.10 eV in the final-state part alone). In tests on Al, Cu or Ru, a line moved by 0.02 eV on average and 0.07 at most with the holes twice as far apart, at the same coverage (6 holes, in PBEsol); by 0.01 eV on average and 0.02 at most with a finer k-mesh (6 holes, in PBEsol); by 0.04 eV on average and 0.14 at most with a cutoff of 600 eV and exact projectors (6 holes, in r²SCAN). At the top of a tall species the holes' distance moved one by 0.11 eV. No thicker slab of a metal was tested. No shift of a surface species from a free molecule was checked against measurements, and such a one also has the error of the face's vacuum level. The lines are for this coverage, and include the field of the species in the other cells. In three PBEsol tests outside metals, a quarter of the coverage moved a line by 0.14 to 0.37 eV, or 14 to 27% of the species' change to the vacuum level. A line also depends on its structure: bonds 0.02 Å shorter moved one molecule's Hf 4f by 0.22 eV.", "substrate": {"about": "Its own lines are of a hole in a supercell of 64 atoms of the bulk crystal, at the slab's calculated lattice. The scales' crystals have lattices of their own, so even a pure metal's line can differ a little from the one that sets its scale.", "binding_energy_eV": {"Cu 2p3/2": {"r²SCAN": 932.8, "RPBE": 932.81, "PBEsol": 932.81}}, "clean_face's_work_function_eV": {"r²SCAN": 4.85, "RPBE": 4.61, "PBEsol": 4.92}, "work_function_with_the_species_in_r²SCAN_eV": 3.76}, "lines": [{"line": "S 2p3/2", "atom": "S1", "which_is": "S in BuSH, bonded to H and C, and to Cu of the surface", "atoms_like_it_with_itself": 1, "bond_lengths_ang": {"H": [1.35], "C": [1.84], "surface Cu": [2.33]}, "height_over_the_clean_face's_outermost_heavy_atom_ang": 2.5, "binding_energy_eV": {"r²SCAN": 163.63, "RPBE": 163.62, "PBEsol": 163.56}, "shifts": [{"from": "free BuSH's S bonded to H and C", "eV": {"r²SCAN": -0.56, "RPBE": -0.79, "PBEsol": -0.6}, "initial-state_part_in_r²SCAN_eV": 2.26, "final-state_part_in_r²SCAN_eV": -2.82}], "in_r²SCAN": {"bader_charge_without_and_with_the_hole_e": [0.0, -0.13], "species'_gain_of_bader_electrons_with_the_hole": 0.61, "correction_for_the_hole's_images_already_included_eV": -0.02}}, {"line": "C 1s", "atom": "C2", "which_is": "C in BuSH, bonded to 2 H, C and S", "atoms_like_it_with_itself": 1, "bond_lengths_ang": {"H": [1.09, 1.1], "C": [1.52], "S": [1.84]}, "height_over_the_clean_face's_outermost_heavy_atom_ang": 3.1, "binding_energy_eV": {"r²SCAN": 285.36, "RPBE": 285.32, "PBEsol": 285.28}, "shifts": [{"from": "free BuSH's C bonded to 2 H, C and S", "eV": {"r²SCAN": -1.07, "RPBE": -1.28, "PBEsol": -1.13}, "initial-state_part_in_r²SCAN_eV": 1.34, "final-state_part_in_r²SCAN_eV": -2.41}], "in_r²SCAN": {"bader_charge_without_and_with_the_hole_e": [-0.09, -1.07], "species'_gain_of_bader_electrons_with_the_hole": 0.58, "correction_for_the_hole's_images_already_included_eV": -0.05}}, {"line": "C 1s", "atom": "C3", "which_is": "C in BuSH, bonded to 2 H and 2 C", "atoms_like_it_with_itself": 2, "bond_lengths_ang": {"H": [1.1, 1.1], "C": [1.52, 1.52]}, "height_over_the_clean_face's_outermost_heavy_atom_ang": 3.5, "doubt": "With a hole in every cell the work function is under 2 eV, so the species probably draws too many electrons. In one such test, putting the holes twice as far apart cut those by 30%, and the line by 0.11 eV.", "binding_energy_eV": {"r²SCAN": 284.98, "RPBE": 285.01, "PBEsol": 284.91}, "shifts": [{"from": "free BuSH's C bonded to 2 H and 2 C (the mean of 2 such atoms, at 290.67 eV in r²SCAN)", "eV": {"r²SCAN": -0.84, "RPBE": -1.0, "PBEsol": -0.9}, "initial-state_part_in_r²SCAN_eV": 0.94, "final-state_part_in_r²SCAN_eV": -1.78}], "in_r²SCAN": {"bader_charge_without_and_with_the_hole_e": [0.05, -1.07], "species'_gain_of_bader_electrons_with_the_hole": 0.37, "range_of_the_like_atoms'_initial-state_shifts_from_this_one_eV": [0.0, 0.27], "correction_for_the_hole's_images_already_included_eV": -0.16}}, {"line": "C 1s", "atom": "C4", "which_is": "C in BuSH, bonded to 3 H and C", "atoms_like_it_with_itself": 1, "bond_lengths_ang": {"H": [1.09, 1.09, 1.1], "C": [1.52]}, "height_over_the_clean_face's_outermost_heavy_atom_ang": 3.6, "doubt": "With a hole in every cell the work function is under 2 eV, so the species probably draws too many electrons. In one such test, putting the holes twice as far apart cut those by 30%, and the line by 0.11 eV.", "binding_energy_eV": {"r²SCAN": 284.83, "RPBE": 284.87, "PBEsol": 284.73}, "shifts": [{"from": "free BuSH's C bonded to 3 H and C", "eV": {"r²SCAN": -0.96, "RPBE": -1.12, "PBEsol": -1.02}, "initial-state_part_in_r²SCAN_eV": 0.85, "final-state_part_in_r²SCAN_eV": -1.81}], "in_r²SCAN": {"bader_charge_without_and_with_the_hole_e": [0.07, -1.12], "species'_gain_of_bader_electrons_with_the_hole": 0.36, "correction_for_the_hole's_images_already_included_eV": -0.18}}, {"line": "Cu 2p3/2", "atom": "Cu5", "which_is": "surface Cu bonded to 9 Cu, and to S of the species", "atoms_like_it_with_itself": 1, "bond_lengths_ang": {"Cu": "2.54 to 2.58", "species S": [2.33]}, "height_over_the_clean_face's_outermost_heavy_atom_ang": 0.1, "binding_energy_eV": {"r²SCAN": 932.79, "RPBE": 932.79, "PBEsol": 932.79}, "shifts": [{"from": "the substrate's own line", "eV": {"r²SCAN": -0.01, "RPBE": -0.02, "PBEsol": -0.02}, "initial-state_part_in_r²SCAN_eV": 0.05, "final-state_part_in_r²SCAN_eV": -0.06}], "in_r²SCAN": {"bader_charge_without_and_with_the_hole_e": [0.09, 0.59], "correction_for_the_hole's_images_already_included_eV": 0.0}}], "agreement_of_the_functionals": {"shifts_whose_sign_they_agree_on": 4, "shifts_whose_sign_they_disagree_on": 0, "other_shifts_within_0.1_eV_of_zero_in_one_or_more": 1, "their_mean_span": "0.15 eV, or 22% of the shifts' mean size"}, "clean_face's_top_atoms'_binding_energies_in_r²SCAN_eV": ["Cu bonded to 9 Cu, 0.0 Å deep: 932.48", "Cu bonded to 12 Cu, 2.0 Å deep: 932.77"], "structure": {"about": "In Å, with z along the outward normal. The atoms with lines are numbered, and the rest of the species and the slab's nearest atoms follow.", "cell_ang": [[10.07, 0.0, 0.0], [-5.035, 8.721, 0.0], [0.0, 0.0, 21.0]], "atoms": ["S1 0.00 0.00 0.00", "C2 -0.34 -1.67 0.69", "C3 0.70 -3.94 1.05", "C4 1.99 -4.74 1.15", "Cu5 0.10 -0.13 -2.32", "C 0.95 -2.46 0.77", "H 2.57 -4.64 0.23", "H 2.61 -4.38 1.97", "H 1.79 -5.80 1.30", "H 0.11 -4.05 1.97", "H 0.08 -4.34 0.24", "H 1.62 -2.03 1.53", "H 1.50 -2.38 -0.19", "H -0.78 -1.53 1.68", "H -1.06 -2.16 0.03", "H -1.24 0.50 0.15", "Cu 1.37 -2.32 -2.48", "Cu -1.18 -2.33 -2.50", "Cu -2.44 -0.13 -2.48", "Cu -1.17 2.07 -2.49", "Cu 2.64 -0.13 -2.48", "Cu 1.36 2.07 -2.47", "Cu -1.14 0.58 -4.47", "Cu 0.11 -1.57 -4.47", "Cu 1.35 0.58 -4.46", "Cu -2.42 4.23 -2.47", "Cu 0.09 -4.50 -2.47", "Cu 3.88 -2.31 -2.46", "Cu -3.68 2.05 -2.47"]}, "run_times": ["the ground state of a slab in VASP, in PBEsol and then RPBE and then r²SCAN (79 atoms): 2,177 s on 16 vCPUs (AMD EPYC).", "a core hole of a slab in VASP, in PBEsol and then RPBE and then r²SCAN, 5 runs (79 atoms): 2,118 to 2,836 s each on 16 vCPUs (AMD EPYC)."]}